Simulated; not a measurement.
{"formula": "Li8Ta2O9", "space_group": "P-1", "property": "electronic permittivity and Born charges", "method": {"name": "HSE06 perturbation theory, with the ions held, on the structure from r²SCAN", "program": "dft", "known_error": "In our tests of HSE06 on 19 crystals without moments, the electronic permittivity was typically 2% from the measured one, and at worst 35% too low."}, "notes": ["The indices and the reflectance, at normal incidence, hold well below the gap and above the vibrations, and the polarisability is by Clausius and Mossotti's relation. A single permittivity is a mean over directions, and the single index and the reflectance follow from the mean electronic permittivity. The principal indices are listed lowest first, and the birefringence is their spread.", "Tensors have x along a and y in the plane of a and b, and a Born tensor is that of the atom at its site's listed position, with a row for each direction of the field. An element's sites are numbered in the structure's order.", "The structure's stability wasn't tested in HSE06.", "The values leave out spin–orbit coupling.", "The remaining notes are on the crystal's structure and ground state.", "In a wide-gap oxide of Ti, V, Nb, Ta, Mo or W, the gap in r²SCAN is typically 0 to 15% below the measured edge of absorption, by our tests."], "values": {"electronic_permittivity": 3.33, "refractive_index": 1.83, "principal_refractive_indices": [1.803, 1.829, 1.844], "birefringence": 0.042, "reflectance_below_the_gap": 0.085, "electronic_polarisability_Å3_per_formula_unit": 18.8, "electronic_permittivity_tensor": [[3.25, -0.01, -0.01], [-0.01, 3.4, 0], [-0.01, 0, 3.34]], "born_charges_e": [{"site": "Li1", "mean": 0.99, "tensor": [[0.71, 0, -0.18], [0, 1.05, 0], [-0.12, 0.03, 1.23]]}, {"site": "Li2", "mean": 1.0, "tensor": [[0.72, -0.02, 0.17], [0, 1.04, 0.01], [0.11, -0.02, 1.24]]}, {"site": "Li3", "mean": 0.94, "tensor": [[0.92, 0.2, 0.13], [0.31, 1.06, -0.03], [0.12, 0.01, 0.85]]}, {"site": "Li4", "mean": 1.05, "tensor": [[1.27, 0.02, 0.01], [0.01, 1.02, -0.01], [-0.01, -0.05, 0.88]]}, {"site": "Li5", "mean": 0.94, "tensor": [[0.9, -0.18, -0.13], [-0.31, 1.05, -0.03], [-0.13, -0.02, 0.85]]}, {"site": "Li6", "mean": 1.2, "tensor": [[1.27, 0.26, -0.01], [0.24, 1.05, -0.03], [0.01, -0.01, 1.29]]}, {"site": "Li7", "mean": 1.2, "tensor": [[1.25, 0.27, 0.01], [0.25, 1.06, 0.04], [0.02, -0.01, 1.29]]}, {"site": "Li8", "mean": 1.16, "tensor": [[1.53, 0.01, 0.01], [0.02, 1.06, 0.01], [-0.01, 0.06, 0.9]]}, {"site": "Li9", "mean": 1.04, "tensor": [[0.82, -0.27, -0.02], [-0.28, 1.01, -0.01], [-0.02, -0.04, 1.28]]}, {"site": "Li10", "mean": 0.95, "tensor": [[0.93, 0.16, 0.14], [0.31, 1.06, -0.03], [0.13, -0.04, 0.85]]}, {"site": "Li11", "mean": 1.03, "tensor": [[0.82, -0.27, 0.01], [-0.29, 1.01, -0.02], [-0.01, 0, 1.25]]}, {"site": "Li12", "mean": 1.15, "tensor": [[1.52, 0, 0.02], [0, 1.06, 0.03], [-0.01, 0.07, 0.87]]}, {"site": "Li13", "mean": 1.18, "tensor": [[1.2, 0.02, -0.16], [0, 1.1, 0.05], [-0.1, 0.02, 1.24]]}, {"site": "Li14", "mean": 1.17, "tensor": [[1.22, -0.01, 0.14], [0, 1.09, -0.04], [0.1, 0, 1.21]]}, {"site": "Li15", "mean": 0.94, "tensor": [[0.92, -0.18, -0.13], [-0.31, 1.06, -0.03], [-0.12, 0, 0.86]]}, {"site": "Li16", "mean": 1.05, "tensor": [[1.28, 0.01, -0.03], [0, 1.01, -0.02], [0.01, -0.05, 0.86]]}, {"site": "Ta1", "mean": 6.11, "tensor": [[6.1, -0.07, 0.05], [0.01, 6.28, -0.02], [0.09, 0.11, 5.93]]}, {"site": "Ta2", "mean": 5.5, "tensor": [[4.54, -0.03, -0.06], [0.03, 6.17, 0], [-0.06, -0.15, 5.78]]}, {"site": "Ta3", "mean": 5.39, "tensor": [[4.46, -0.1, -0.04], [-0.13, 6.1, 0], [-0.03, -0.17, 5.61]]}, {"site": "Ta4", "mean": 5.99, "tensor": [[6.01, -0.08, 0.01], [-0.15, 6.15, 0.03], [-0.04, 0.13, 5.8]]}, {"site": "O1", "mean": -2.06, "tensor": [[-1.39, 0.05, 0.05], [0.02, -3.29, 0.02], [0.02, 0.06, -1.5]]}, {"site": "O2", "mean": -2.08, "tensor": [[-2.34, 0.03, -0.86], [-0.02, -1.51, 0.15], [-0.94, 0.13, -2.38]]}, {"site": "O3", "mean": -2.25, "tensor": [[-2.21, 0, 0.02], [-0.01, -1.64, 0.02], [0, -0.03, -2.92]]}, {"site": "O4", "mean": -2.52, "tensor": [[-1.15, 0.02, -0.03], [-0.01, -4.83, -0.1], [-0.02, -0.09, -1.59]]}, {"site": "O5", "mean": -2.15, "tensor": [[-2.49, 0.03, 0.82], [-0.07, -1.52, -0.12], [0.88, -0.1, -2.44]]}, {"site": "O6", "mean": -2.13, "tensor": [[-1.65, 0.06, -0.05], [0.05, -3.32, -0.12], [-0.02, -0.07, -1.42]]}, {"site": "O7", "mean": -2.08, "tensor": [[-2.3, -0.02, 0.85], [0.06, -1.59, 0.08], [0.94, 0.11, -2.37]]}, {"site": "O8", "mean": -2.52, "tensor": [[-3.08, -0.09, -1.64], [-0.25, -1.57, 0.08], [-1.49, 0.11, -2.9]]}, {"site": "O9", "mean": -2.15, "tensor": [[-2.36, -0.01, -0.81], [0.12, -1.58, -0.02], [-0.89, -0.09, -2.51]]}, {"site": "O10", "mean": -2.52, "tensor": [[-1.17, 0.02, 0.04], [0.02, -4.79, 0.07], [0.03, -0.04, -1.59]]}, {"site": "O11", "mean": -2.21, "tensor": [[-2.58, 0.03, 0.84], [-0.09, -1.53, -0.06], [0.88, -0.11, -2.52]]}, {"site": "O12", "mean": -2.5, "tensor": [[-3.06, 0.1, 1.6], [0.26, -1.58, 0.09], [1.47, 0.1, -2.87]]}, {"site": "O13", "mean": -2.15, "tensor": [[-2.49, 0.02, -0.88], [-0.04, -1.53, 0.1], [-0.94, 0.12, -2.42]]}, {"site": "O14", "mean": -2.05, "tensor": [[-1.38, 0.05, 0.07], [0.04, -3.28, 0.13], [0.01, 0.08, -1.5]]}, {"site": "O15", "mean": -2.25, "tensor": [[-2.2, 0, 0.07], [0.01, -1.62, -0.01], [0.08, -0.03, -2.93]]}, {"site": "O16", "mean": -2.15, "tensor": [[-2.45, -0.03, -0.83], [0.12, -1.49, 0.02], [-0.88, -0.09, -2.5]]}, {"site": "O17", "mean": -2.09, "tensor": [[-2.44, -0.06, 0.84], [0.07, -1.51, 0.01], [0.94, 0.15, -2.31]]}, {"site": "O18", "mean": -2.12, "tensor": [[-1.64, 0.03, -0.06], [0.02, -3.3, -0.22], [-0.01, -0.1, -1.42]]}]}, "structure": {"cell": {"a": 5.846, "b": 8.753, "c": 15.172, "alpha": 87.21, "beta": 79.21, "gamma": 70.63}, "sites": [["Li", "2i", 0.0259, 0.1259, 0.0415], ["Li", "2i", 0.0695, 0.6217, 0.4637], ["Li", "2i", 0.0909, 0.878, 0.7354], ["Li", "2i", 0.0976, 0.4095, 0.1404], ["Li", "2i", 0.1726, 0.6242, 0.237], ["Li", "2i", 0.1753, 0.8704, 0.5369], ["Li", "2i", 0.2061, 0.3729, 0.9603], ["Li", "2i", 0.242, 0.9095, 0.3479], ["Li", "2i", 0.287, 0.6269, 0.0493], ["Li", "2i", 0.2897, 0.3757, 0.764], ["Li", "2i", 0.3292, 0.1295, 0.4459], ["Li", "2i", 0.3716, 0.8388, 0.1587], ["Li", "2i", 0.4188, 0.379, 0.5219], ["Li", "2i", 0.4405, 0.877, 0.9794], ["Li", "2i", 0.4481, 0.1237, 0.2623], ["Li", "2i", 0.4727, 0.6602, 0.6468], ["Ta", "2i", 0.0077, 0.375, 0.3487], ["Ta", "2i", 0.1403, 0.1231, 0.8558], ["Ta", "2i", 0.2427, 0.129, 0.6391], ["Ta", "2i", 0.391, 0.6254, 0.8543], ["O", "2i", 0.0223, 0.355, 0.857], ["O", "2i", 0.0361, 0.1384, 0.5549], ["O", "2i", 0.0408, 0.874, 0.2524], ["O", "2i", 0.1021, 0.3766, 0.6591], ["O", "2i", 0.1005, 0.6351, 0.9401], ["O", "2i", 0.1304, 0.1434, 0.3433], ["O", "2i", 0.1459, 0.8889, 0.0632], ["O", "2i", 0.194, 0.6238, 0.7496], ["O", "2i", 0.205, 0.3852, 0.4359], ["O", "2i", 0.2641, 0.8733, 0.8414], ["O", "2i", 0.277, 0.6128, 0.5605], ["O", "2i", 0.3088, 0.3724, 0.247], ["O", "2i", 0.3413, 0.1117, 0.9426], ["O", "2i", 0.3591, 0.8968, 0.6425], ["O", "2i", 0.4217, 0.1255, 0.7501], ["O", "2i", 0.4231, 0.3627, 0.0569], ["O", "2i", 0.4753, 0.8556, 0.441], ["O", "2i", 0.4886, 0.6056, 0.1559]], "relaxed_in": "r²SCAN", "starting_structure": "a guess, made by putting other elements into another crystal's structure, and relaxing or resizing it with learned potentials"}, "ground_state": {"method": "r²SCAN", "program": "dft", "energy_above_hull_meV_per_atom": 0, "magnetic_order": "none"}, "run_times": {"this_property": ["HSE06 single point (76 atoms, 6 k-points): 28 s on 16 vCPUs (AMD EPYC).", "HSE06 DFPT permittivity and Born charges with their ground state (76 atoms, 6 k-points, further k-points of its own for the field's response): 7.7 min on 32 vCPUs (Intel Xeon).", "Together these used 4.2 vCPU-hours."]}}